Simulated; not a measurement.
{"material": "amorphous SiO₂/largely crystalline HfO₂ with an oxide layer of 50% Nb and 50% Tm", "family": "dipole layers between amorphous silica and largely crystalline hafnia", "design": {"dopant": "Tm", "codopant": "Nb", "share": 50}, "added_cations_1e14_per_cm2": {"Nb": 3.63, "Tm": 3.63}, "method": "Learned potentials made this structure. NEP89 quenched the two films, and PET-MAD relaxed them, and then, with every mass set to 25 u, melted the middle of the stack at 5000 K, held it at 3200 K for 4.5 ps, cooled it to 1400 K in 9 ps and then to 100 K, and relaxed it. r²SCAN in our DFT code at 500 eV (PAW, Γ point, dipole correction) then relaxed it for up to 12 steps, towards 0.12 eV/Å. Atoms tagged 0 stayed where the potentials put them, and those tagged 2 moved as one body. The undoped stacks' and crystalline oxides' values were calculated beforehand in our DFT code, with the same PAW files. A threshold shift is the vacuum step of a blank, which is the same stack with a layer of HfO₂, less this stack's. The learned potential is poor for open 4f shells, so it melted Lu in place of Tm, and only the DFT relaxation tells the two apart. There Tm is trivalent, with its 4f electrons held in the core, so their levels are left out of the gap.", "check_against_measurements": "This method missed its check: for six elements, differences between mean shifts were 0.32 V off, where 0.25 was allowed and predicting no change gives 0.44. That supports a large change's direction, and not its size. The other quantities are unchecked. No measured shift was compared for Nb. No measured shift was compared for Tm.", "limits": "There is no silicon channel, gate metal or fixed charge, and the layer was put at the interface by hand. The potentials have no explicit long-range electrostatics. PET-MAD's energies favour large dipoles more than r²SCAN's do, so it probably exaggerates differences between layers. The slab's free faces can set its gap. The melt's height is fixed by an assumed volume for each oxide, which the added thickness mostly repeats.", "note": "This is one small glass. Its step scatters from glass to glass by 0.6 to 1.2 V, depending on the layer, so only the mean of many is a prediction. A state's shares are as our DFT code divides it among the atoms, and another division would give other shares.", "caution": "Some of these results are doubtful; see the notes after them.", "zero_of_the_shifts": "The blank only adds HfO₂ to HfO₂, which should shift nothing, yet its vacuum step lies 0.26 ± 0.05 V from that of the stack with no layer, for an unknown cause. So the zero of these shifts is unsure by about that much, and those from the blank were mostly more negative than the measured ones. This layer's mean shift is negative from the blank and positive from the stack with no layer, so the calculation doesn't show which way it moves a threshold.", "threshold_shift_of_all_cells_V": {"mean": -0.153, "standard_error": 0.073, "cells": 128, "mean_from_the_stack_with_no_layer": 0.112}, "r2SCAN": {"vacuum_step_hafnia_less_silica_eV": -1.958, "slab_gap_eV": 3.346, "highest_filled_state_shares": {"O": 0.95, "Si": 0.04, "Hf": 0.0, "Nb": 0.0, "Tm": 0.02}, "lowest_empty_state_shares": {"O": 0.32, "Si": 0.01, "Hf": 0.05, "Nb": 0.62, "Tm": 0.01}, "threshold_shift_V": 0.99, "largest_force_left_eV_per_angstrom": 0.675, "dopants": {"Nb": {"effective_coordination_number": 4.53, "oxygen_bond_angstrom": 1.92, "share_of_its_oxygens_on_Si": 0.37, "share_of_its_oxygens_on_Hf": 0.47}, "Tm": {"effective_coordination_number": 4.97, "oxygen_bond_angstrom": 2.198, "share_of_its_oxygens_on_Si": 0.62, "share_of_its_oxygens_on_Hf": 0.25}}, "Si_O_Si_bridges": 39, "oxygens_on_one_Si": 18, "O_O_bonds": 0}, "structure_from_the_learned_potentials": {"cell_angstrom": [10.5, 10.5, 30.0], "elements": "O O O Si O O Si O O Si Si Si O O Si Si O Si O Si O Si Si Si O O Si O Si O O O Si Si O O Si O O Si O O Si O O O O O O O O O O Si O Si Si O O Si O O O O O O O O Si O O O O Hf Hf O O O O O O O O Hf Hf O O Hf O O O Hf O O O O Hf Hf O O O O Hf O Hf O O O Hf O Hf Hf O O O O O Hf Hf Hf O O O Hf Hf O O Hf O Hf O O O Hf O Hf O O O O Hf O Hf O Nb O O O O Tm Nb O O O O O O Nb O Tm O O O O Nb Tm Tm O", "tags": "011011110011110001000010000011011101011110111101000011001110011110001010212112212221211212111111112222111222212212111221122122111222221121122211111111111111111111111111", "positions_angstrom": [[9.99, 1.163, 5.633], [4.561, 0.533, 10.488], [3.68, 9.255, 13.706], [6.334, 0.602, 7.423], [10.306, 8.28, 9.59], [0.253, 5.232, 11.838], [9.127, 4.949, 11.872], [0.435, 2.93, 10.309], [8.33, 4.993, 8.126], [7.31, 4.896, 9.39], [10.178, 1.737, 9.526], [3.536, 7.877, 9.476], [8.451, 9.707, 10.741], [1.67, 3.64, 13.566], [10.016, 8.405, 8.014], [2.273, 7.023, 7.243], [2.165, 5.665, 6.345], [6.829, 6.674, 11.767], [5.89, 4.426, 8.709], [10.462, 2.546, 6.422], [2.137, 4.033, 8.415], [7.879, 7.685, 6.2], [5.516, 3.827, 16.26], [8.198, 4.75, 6.509], [9.816, 9.944, 7.513], [5.176, 10.099, 6.871], [4.969, 8.501, 7.093], [7.59, 0.715, 6.405], [5.275, 1.497, 11.592], [6.786, 6.232, 10.187], [8.616, 7.689, 7.637], [5.203, 3.075, 11.482], [1.73, 4.712, 12.357], [10.028, 9.417, 10.703], [2.608, 6.528, 8.768], [8.356, 4.335, 10.569], [9.007, 10.452, 6.188], [6.825, 3.86, 15.283], [2.364, 0.844, 14.501], [7.633, 0.473, 10.203], [2.397, 0.211, 11.826], [3.49, 7.952, 6.649], [4.818, 8.985, 16.973], [8.458, 6.461, 12.166], [8.597, 1.713, 9.772], [4.52, 1.215, 13.05], [8.546, 9.016, 5.436], [2.91, 5.708, 12.956], [6.987, 0.029, 8.788], [0.841, 7.789, 7.292], [8.214, 6.169, 5.666], [1.482, 3.083, 6.062], [2.539, 1.686, 9.549], [3.247, 0.183, 13.22], [6.249, 7.796, 6.355], [5.566, 3.624, 7.31], [1.969, 3.2, 9.799], [6.273, 8.097, 12.161], [0.226, 0.3, 10.132], [2.477, 4.132, 6.83], [10.492, 2.224, 8.005], [5.838, 5.698, 12.717], [3.687, 7.481, 10.972], [2.757, 9.388, 9.445], [5.612, 2.619, 17.348], [5.664, 2.043, 7.623], [4.088, 3.887, 6.682], [4.992, 8.235, 8.682], [2.97, 0.282, 10.28], [6.736, 4.058, 6.262], [2.545, 4.038, 11.077], [9.41, 3.754, 6.079], [3.558, 0.363, 22.55], [8.931, 0.273, 20.318], [2.146, 5.62, 23.035], [1.235, 7.992, 14.454], [2.283, 7.407, 18.866], [8.766, 2.121, 24.514], [8.768, 9.117, 24.516], [6.434, 8.693, 17.165], [1.031, 0.37, 22.75], [6.282, 3.872, 22.75], [0.709, 9.121, 24.562], [6.416, 9.047, 19.324], [10.062, 0.37, 24.142], [9.068, 8.608, 15.113], [0.007, 7.818, 17.712], [2.147, 9.12, 23.035], [5.486, 4.246, 19.89], [8.767, 5.622, 24.517], [0.025, 3.833, 18.889], [9.093, 3.899, 20.422], [10.116, 2.049, 20.629], [7.668, 2.252, 20.877], [7.74, 5.607, 20.896], [2.383, 0.394, 18.897], [3.7, 7.556, 20.388], [6.424, 2.357, 19.155], [8.81, 7.364, 22.557], [3.517, 9.118, 24.508], [8.81, 0.366, 22.559], [0.708, 2.121, 24.563], [8.581, 7.896, 16.968], [7.09, 0.469, 19.161], [1.362, 5.433, 18.957], [6.283, 0.372, 22.749], [3.557, 3.867, 22.552], [1.029, 3.87, 22.747], [4.81, 7.37, 24.137], [8.1, 6.586, 18.641], [7.398, 9.121, 23.042], [2.145, 2.121, 23.034], [7.642, 9.043, 21.006], [5.956, 2.12, 24.563], [2.792, 5.624, 20.732], [7.783, 3.881, 18.82], [1.589, 5.454, 16.946], [4.81, 0.369, 24.135], [10.062, 3.87, 24.141], [1.064, 2.08, 19.181], [4.786, 1.863, 20.206], [1.032, 7.369, 22.749], [6.283, 7.372, 22.751], [3.703, 3.668, 20.511], [4.81, 3.87, 24.136], [5.957, 5.62, 24.564], [8.716, 4.067, 13.172], [3.684, 0.208, 20.456], [2.356, 9.101, 20.82], [7.397, 2.121, 23.041], [3.515, 2.118, 24.505], [3.517, 5.621, 24.506], [0.71, 5.619, 24.561], [10.062, 7.369, 24.141], [1.611, 9.594, 16.83], [8.991, 7.389, 20.401], [3.559, 7.366, 22.55], [1.748, 2.078, 16.979], [10.254, 9.04, 20.556], [8.807, 3.868, 22.559], [7.397, 5.621, 23.043], [5.956, 9.122, 24.563], [1.015, 9.222, 18.969], [3.996, 7.826, 16.282], [6.576, 5.511, 18.865], [6.793, 0.982, 11.467], [8.438, 8.907, 18.8], [8.176, 6.134, 16.129], [9.895, 3.643, 15.817], [4.342, 7.504, 12.84], [2.595, 0.535, 16.324], [5.529, 6.998, 19.581], [2.535, 3.746, 18.942], [5.691, 5.182, 17.261], [4.981, 9.217, 20.899], [4.437, 9.236, 18.586], [10.404, 8.832, 12.159], [8.629, 4.638, 15.021], [2.344, 2.058, 20.909], [1.563, 3.777, 15.628], [9.997, 6.013, 14.351], [10.356, 5.887, 20.319], [4.168, 3.847, 15.353], [10.32, 0.428, 18.762], [10.092, 7.786, 13.774], [4.504, 4.136, 13.108], [1.935, 7.454, 16.366], [4.41, 0.0, 16.423]]}, "structure_after_r2SCAN": {"cell_angstrom": [10.5, 10.5, 30.0], "elements": "O O O Si O O Si O O Si Si Si O O Si Si O Si O Si O Si Si Si O O Si O Si O O O Si Si O O Si O O Si O O Si O O O O O O O O O O Si O Si Si O O Si O O O O O O O O Si O O O O Hf Hf O O O O O O O O Hf Hf O O Hf O O O Hf O O O O Hf Hf O O O O Hf O Hf O O O Hf O Hf Hf O O O O O Hf Hf Hf O O O Hf Hf O O Hf O Hf O O O Hf O Hf O O O O Hf O Hf O Nb O O O O Tm Nb O O O O O O Nb O Tm O O O O Nb Tm Tm O", "tags": "011011110011110001000010000011011101011110111101000011001110011110001010212112212221211212111111112222111222212212111221122122111222221121122211111111111111111111111111", "positions_angstrom": [[9.99, 1.163, 5.633], [4.551, 0.384, 10.242], [3.534, 9.291, 13.757], [6.334, 0.602, 7.423], [10.323, 8.237, 9.574], [0.286, 5.321, 11.875], [9.188, 4.777, 11.8], [0.465, 2.916, 10.318], [8.33, 4.993, 8.126], [7.31, 4.896, 9.39], [10.191, 1.72, 9.523], [3.541, 7.835, 9.482], [8.466, 9.649, 10.701], [1.611, 3.284, 13.257], [10.016, 8.405, 8.014], [2.273, 7.023, 7.243], [2.165, 5.665, 6.345], [6.801, 6.494, 11.872], [5.89, 4.426, 8.709], [10.462, 2.546, 6.422], [2.137, 4.033, 8.415], [7.879, 7.685, 6.2], [5.738, 2.999, 15.78], [8.198, 4.75, 6.509], [9.816, 9.944, 7.513], [5.176, 10.099, 6.871], [4.969, 8.501, 7.093], [7.59, 0.715, 6.405], [5.255, 1.375, 11.315], [6.844, 6.21, 10.257], [8.616, 7.689, 7.637], [5.202, 2.936, 11.085], [1.724, 4.578, 12.332], [10.042, 9.376, 10.672], [2.608, 6.528, 8.768], [8.386, 4.274, 10.498], [9.007, 10.452, 6.188], [7.086, 3.125, 14.851], [2.292, 0.729, 14.234], [7.667, 0.423, 10.182], [2.382, 0.005, 11.61], [3.49, 7.952, 6.649], [5.087, 7.917, 16.427], [8.45, 6.202, 12.31], [8.619, 1.688, 9.812], [4.426, 1.17, 12.746], [8.546, 9.016, 5.436], [2.874, 5.463, 13.118], [6.987, 0.029, 8.788], [0.841, 7.789, 7.292], [8.214, 6.169, 5.666], [1.482, 3.083, 6.062], [2.523, 1.652, 9.483], [3.159, 0.171, 12.998], [6.249, 7.796, 6.355], [5.566, 3.624, 7.31], [1.991, 3.174, 9.762], [6.26, 7.872, 12.425], [0.235, 0.271, 10.11], [2.477, 4.132, 6.83], [10.492, 2.224, 8.005], [5.787, 5.431, 12.626], [3.703, 7.536, 11.019], [2.698, 9.297, 9.281], [5.891, 1.717, 16.766], [5.664, 2.043, 7.623], [4.088, 3.887, 6.682], [4.992, 8.235, 8.682], [2.95, 0.184, 10.078], [6.736, 4.058, 6.262], [2.599, 4.063, 11.006], [9.41, 3.754, 6.079], [3.986, -0.672, 21.959], [9.276, -0.75, 19.631], [2.573, 4.585, 22.444], [1.367, 7.483, 13.862], [2.599, 6.351, 18.316], [9.194, 1.086, 23.923], [9.196, 8.082, 23.924], [6.689, 7.607, 16.553], [1.458, -0.665, 22.158], [6.709, 2.836, 22.159], [1.136, 8.086, 23.97], [6.826, 7.867, 18.711], [10.49, -0.666, 23.55], [9.204, 8.127, 14.78], [0.364, 6.837, 17.176], [2.574, 8.085, 22.444], [5.926, 3.237, 19.251], [9.195, 4.586, 23.926], [0.454, 2.778, 18.337], [9.498, 2.838, 19.823], [10.502, 1.011, 20.068], [8.066, 1.241, 20.228], [8.169, 4.517, 20.312], [2.87, -0.674, 18.335], [4.078, 6.526, 19.762], [6.778, 1.34, 18.528], [9.237, 6.329, 21.966], [3.944, 8.082, 23.917], [9.238, -0.67, 21.967], [1.136, 1.086, 23.971], [8.978, 7.059, 16.492], [7.227, -0.582, 18.656], [1.779, 4.401, 18.414], [6.71, -0.663, 22.158], [3.985, 2.832, 21.96], [1.457, 2.835, 22.156], [5.238, 6.335, 23.545], [8.19, 6.12, 18.418], [7.826, 8.086, 22.451], [2.572, 1.086, 22.443], [8.102, 8.008, 20.38], [6.384, 1.085, 23.972], [3.158, 4.596, 20.188], [8.194, 2.927, 18.171], [1.916, 4.454, 16.417], [5.237, -0.666, 23.544], [10.49, 2.834, 23.55], [1.514, 1.036, 18.661], [5.179, 0.888, 19.636], [1.459, 6.334, 22.157], [6.711, 6.336, 22.16], [4.146, 2.677, 19.915], [5.238, 2.834, 23.544], [6.384, 4.584, 23.972], [9.027, 3.693, 12.955], [4.162, -0.823, 19.884], [2.766, 8.11, 20.262], [7.824, 1.086, 22.45], [3.943, 1.083, 23.914], [3.944, 4.586, 23.915], [1.137, 4.584, 23.97], [10.49, 6.334, 23.549], [1.976, 8.588, 16.251], [9.476, 6.369, 19.945], [3.987, 6.33, 21.959], [2.106, 0.985, 16.6], [10.651, 8.011, 19.926], [9.235, 2.833, 21.967], [7.825, 4.586, 22.452], [6.384, 8.087, 23.971], [1.478, 8.212, 18.401], [4.183, 7.034, 15.402], [7.026, 4.532, 18.254], [6.753, 0.841, 11.423], [8.843, 8.332, 18.0], [8.325, 5.064, 16.308], [10.109, 2.735, 15.478], [4.272, 7.329, 12.996], [2.974, -0.48, 15.759], [5.857, 5.82, 19.169], [2.982, 2.747, 18.355], [5.838, 4.308, 16.816], [5.42, 8.181, 20.285], [4.717, 7.854, 18.036], [10.372, 8.709, 12.091], [8.894, 3.894, 14.872], [2.782, 1.054, 20.345], [1.781, 2.679, 15.222], [10.114, 5.636, 14.56], [10.74, 4.819, 19.752], [4.39, 3.102, 14.894], [10.806, -0.575, 18.221], [10.15, 7.305, 13.418], [4.467, 3.822, 12.822], [1.994, 6.394, 15.586], [4.758, -0.976, 16.153]]}, "notes_on_the_results": {"known_limit": "Where our DFT code holds a lanthanide's 4f shell in the core, it uses pslibrary's PAW files with an added f projector. That projector was set by agreement with VASP, so a repeat in VASP isn't wholly independent. "}, "run_times": ["melt and quench of 2 cells with the learned potential PET-MAD, 64 runs (168 atoms): 2,195 to 6,364 s each on 4 vCPUs (AMD EPYC, Intel Xeon).", "r²SCAN relaxation in our DFT code, 128 runs (168 atoms): 156 to 834 s each on 16 vCPUs (AMD EPYC, Intel Xeon).", "HSE06 single point in our DFT code, 4 runs (168 atoms): 662 to 961 s each on 16 vCPUs (AMD EPYC)."]}